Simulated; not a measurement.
{"formula": "La(CO3)F", "space_group": "P-62m", "property": "elastic stiffness", "method": {"name": "r²SCAN, from the stresses under strains of about 1% with the atoms relaxed, at 0 K", "program": "dft", "known_error": "In our tests of r²SCAN on semiconductors and insulators without moments, the bulk modulus was typically 6% from the measured one (167 crystals), and the shear modulus 4%, mostly too high (57)."}, "notes": ["The constants are the independent ones, in Voigt's notation, with x along a and y in the plane of a and b.", "The first three moduli are a polycrystal's, as Hill's means of Reuss's and Voigt's bounds, and they give the sound speeds and the Debye temperature. The hydrostatic bulk modulus is a single crystal's, in the limit of zero pressure. The minimum conductivity is Cahill's estimate of what vibrations alone would carry in the same solid fully disordered, at high temperature, and isn't the crystal's.", "An elastically stable crystal can still have unstable vibrations.", "The remaining notes are on the crystal's structure and ground state.", "The gap in r²SCAN is typically 20 to 30% too narrow, by our tests."], "structure": {"cell": {"a": 7.255, "c": 4.922}, "sites": [["La", "3f", 0.3272, 0, 0], ["C", "3g", 0.6014, 0, 0.5], ["O", "3g", 0.423, 0, 0.5], ["O", "6i", 0.6851, 0, 0.2714], ["F", "1a", 0, 0, 0], ["F", "2c", "1/3", "2/3", 0]], "relaxed_in": "r²SCAN", "starting_structure": "a calculated one from the Materials Project"}, "values": {"bulk_modulus_GPa": 113, "shear_modulus_GPa": 44.2, "young_modulus_GPa": 117, "poisson_ratio": 0.33, "elastically_stable": true, "elastic_constants_GPa": {"C11": 164, "C12": 94.9, "C13": 59.9, "C33": 274, "C44": 37.4}, "density_g_per_cm3": 4.84, "hydrostatic_bulk_modulus_GPa": 112, "bulk_modulus_bounds_GPa": [112, 115], "shear_modulus_bounds_GPa": [40.8, 47.6], "universal_anisotropy_index": 0.85, "bulk_over_shear_modulus": 2.56, "young_moduli_along_x_y_z_GPa": [106, 106, 246], "linear_compressibilities_along_x_y_z_per_TPa": [3.36, 3.36, 2.18], "longitudinal_sound_speed_km_per_s": 5.97, "transverse_sound_speed_km_per_s": 3.02, "mean_sound_speed_km_per_s": 3.39, "debye_temperature_K": 435, "minimum_lattice_thermal_conductivity_W_per_m_K": 1.2}, "measured": ["Measured on LaCO3F (bastnäsite, P-62c): bulk modulus 105 GPa (Birch-Murnaghan compression fit)."], "ground_state": {"method": "r²SCAN", "program": "dft", "energy_above_hull_meV_per_atom": 0, "magnetic_order": "none"}, "run_times": {"this_property": ["r²SCAN relaxation in a fixed cell for the elastic constants, 2 runs (18 atoms, 96 k-points): 2.0 min (6 steps) and 2.2 min (7 steps) on 4 vCPUs (Intel Xeon).", "r²SCAN relaxation in a fixed cell for the elastic constants, 2 runs (18 atoms, 96 k-points): 56 s (8 steps) and 1.8 min (9 steps) on 16 vCPUs (AMD EPYC).", "Together these used 60 vCPU-minutes."]}}